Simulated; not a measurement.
{"formula": "TlBa2NbO6", "space_group": "I4/m", "property": "band gap", "method": {"name": "HSE06, without phonons or spin–orbit coupling, but for the values that name the coupling", "program": "dft", "known_error": "In our tests on 25 oxides of early transition metals to which it gave 2 to 4 eV, HSE06 missed the measured gap, mostly an edge of absorption, by 0.4 eV on average, and was usually too wide."}, "notes": ["The change that spin–orbit coupling makes to the gap is from HSE06 made self-consistent with it.", "Coordinates of k are in the reciprocal axes of the conventional cell."], "values": {"band_gap_eV": 3.55, "gap_type": "indirect", "valence_top_at": "zone-boundary point k = (0.5, 0, 0.5)", "conduction_bottom_at": "zone-boundary point k = (0.5, 0.5, 0)", "least_direct_gap_eV": 3.76, "least_direct_gap_at": "zone-boundary point k = (0.5, 0.5, 0)", "band_gap_with_spin_orbit_eV": 3.52, "least_direct_gap_with_spin_orbit_eV": 3.78}, "structure": {"cell": {"a": 5.939, "c": 8.48}, "sites": [["Tl", "2a", 0, 0, 0], ["Ba", "4d", 0, 0.5, 0.25], ["Nb", "2b", 0, 0, 0.5], ["O", "4e", 0, 0, 0.2655], ["O", "8h", 0.2343, 0.2963, 0]], "relaxed_in": "r²SCAN", "starting_structure": "a calculated one from the Alexandria database"}, "ground_state": {"method": "r²SCAN", "program": "dft", "energy_above_hull_meV_per_atom": 0, "band_gap_eV": 2.59, "band_gap_with_spin_orbit_eV": 2.57, "magnetic_order": "none"}, "run_times": {"this_property": ["HSE06 single point with band energies, 2 runs (10 atoms): 7 s (3×3×3 k-mesh, bands at 2 k-points) and 10 s (4×4×4 k-mesh, bands at 3 k-points) on 16 vCPUs.", "HSE06+SOC single point with band energies (10 atoms, 3×3×3 k-mesh, bands at 2 k-points): 24 s on 16 vCPUs (AMD EPYC).", "Together these used 11 vCPU-minutes."]}}